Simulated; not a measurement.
{"formula": "Hg3O2Cl2", "space_group": "P2_1/c", "property": "quasiparticle band gap", "method": {"name": "G₀W₀ from r²SCAN, without phonons or spin–orbit coupling, but for the values that name the coupling", "program": "dft", "known_error": "In our tests on 25 oxides such as SnO₂, CaO and LaAlO₃, G₀W₀ from r²SCAN missed 12 measured band gaps by 0.4 eV on average, either way, and lay 0.3 above 13 edges of absorption."}, "notes": ["For the gap with spin–orbit coupling, each band edge is moved as the coupling moves it in r²SCAN.", "The DFT code gives the quasiparticle levels, and our own scripts extrapolate them in plane waves and k-points and interpolate them onto a denser mesh of k-points.", "Coordinates of k are in the reciprocal axes of the conventional cell."], "values": {"band_gap_eV": 1.38, "gap_type": "indirect, but nearly direct", "valence_top_at": "near k = (0.5, 0.37, 0)", "conduction_bottom_at": "Γ", "least_direct_gap_eV": 1.45, "least_direct_gap_at": "Γ", "numerical_error_eV": 0.07, "quasiparticle_weight_at_valence_top": 0.73, "quasiparticle_weight_at_conduction_bottom": 0.78, "gap_between_the_same_states_in_r²SCAN_eV": 0.57, "gap_between_the_same_states_with_bare_exchange_eV": 7.1, "band_gap_with_spin_orbit_eV": 1.36, "least_direct_gap_with_spin_orbit_eV": 1.38}, "structure": {"cell": {"a": 6.314, "b": 6.947, "c": 6.903, "beta": 113.52}, "sites": [["Hg", "2a", 0, 0, 0], ["Hg", "4e", 0.4188, 0.1388, 0.7643], ["O", "4e", 0.3283, 0.1039, 0.0625], ["Cl", "4e", 0.2161, 0.6234, 0.9523]], "relaxed_in": "r²SCAN", "starting_structure": "a calculated one from the Materials Project"}, "ground_state": {"method": "r²SCAN", "program": "dft", "energy_above_hull_meV_per_atom": 9, "band_gap_eV": 0.57, "band_gap_with_spin_orbit_eV": 0.52, "magnetic_order": "none"}, "notes_on_the_results": {"notes": ["On 20 k-points, with the screening and the empty bands cut off at 100 eV, G₀W₀'s gap is an unconverged 1.11 eV. Extrapolating the mesh, from 12 and 20 points, changes that by +0.02 eV. Extrapolating the basis, by runs with harder PAW files and cutoffs of up to 260 eV on a coarser mesh, and by a remainder that is fitted to higher cutoffs in small cells, changes it by +0.25 eV. An edge lies between the mesh's points, where the correction is interpolated. The numerical error is about ±0.07 eV, mostly from the basis.", "The remaining notes are on the crystal's structure and ground state.", "Another structure of this formula, a measured one (COD 2106236) in space group P2_1/c too but with its atoms arranged differently, lies 8 meV per atom below the crystal."]}, "run_times": {"this_property": ["G₀W₀@r²SCAN quasiparticle energies with their ground state, 3 runs (14 atoms): from 25 s (4 k-points, 716 bands, 100 eV screening cutoff) to 64 s (4 k-points, 764 bands, 105 eV screening cutoff) on 4 vCPUs (Intel Xeon), summing to 2.5 min.", "G₀W₀@r²SCAN quasiparticle energies with their ground state, 3 runs (14 atoms): from 22 s (20 k-points, 716 bands, 100 eV screening cutoff) to 2.3 min (4 k-points, 2,729 bands, 260 eV screening cutoff) on 16 vCPUs (Intel Xeon), summing to 3.4 min.", "r²SCAN single point with band energies, 2 runs (14 atoms, 90 k-points): 25 s (bands at 11 k-points) and 34 s (bands at 1 k-point) on 4 vCPUs (Intel Xeon).", "r²SCAN+SOC single point with band energies (14 atoms, 56 k-points, with a search for the band edges over many further k-points): 41 s on 16 vCPUs (Intel Xeon).", "Together these used 79 vCPU-minutes."]}}